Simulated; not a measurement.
{"formula": "ZnGaSn2", "space_group": "R3m", "property": "Mössbauer parameters", "of": {"nucleus": "119Sn"}, "method": {"name": "r²SCAN", "program": "dft", "known_error": "In our tests its isomer shifts missed 27 measured ones by 0.12 mm/s on average, and its splittings were typically a quarter off, and too large for tin(II)."}, "notes": ["The parameters are for atoms at rest. Velocities are for the γ ray of 23.87 keV. The splitting has the sign of eQVzz, for the excited level's tabulated quadrupole moment Q of −132 mb (Stone, IAEA, INDC(NDS)-0833, 2021). A site's number counts its element's sites in the structure's order.", "The isomer shift is against CaSnO₃ or SnO₂, from the density at the nucleus by a straight line that is fitted to the measured shifts of 27 sites. How well it ranks similar crystals hasn't been tested.", "Spin–orbit coupling is left out, which can move the gradients at and beside Sn. In our tests it moved some heavy elements' by next to nothing, and Bi's in Bi₂Se₃ by over half.", "The remaining notes are on the crystal's structure and ground state.", "r²SCAN puts grey tin, the reference for Sn, about 0.1 eV per atom too far below white tin, the metal (against the real difference in Mehl et al., arXiv:2010.07168). So a metal's formation energy can be about 0.1 eV too high for each Sn atom, as our fit to measured intermetallics also finds, with a wide scatter. That changes its energy above the hull only where elemental Sn is a competing phase."], "values": {"sites": {"Sn1": {"isomer_shift_mm_per_s": 2.41, "quadrupole_splitting_mm_per_s": -0.68, "Vzz_1e21_V_per_m2": 8.22, "asymmetry": 0, "Vzz_axis": "along c (towards a neighbouring Sn)"}, "Sn2": {"isomer_shift_mm_per_s": 2.51, "quadrupole_splitting_mm_per_s": -0.29, "Vzz_1e21_V_per_m2": 3.55, "asymmetry": 0, "Vzz_axis": "along c (towards a neighbouring Sn)"}}, "mean_isomer_shift_mm_per_s": 2.46}, "structure": {"cell": {"a": 4.297, "c": 17.61}, "sites": [["Zn", "3a", 0, 0, 0], ["Ga", "3a", 0, 0, 0.1593], ["Sn", "3a", 0, 0, 0.4105], ["Sn", "3a", 0, 0, 0.5852]], "relaxed_in": "r²SCAN", "starting_structure": "a calculated one from the Alexandria database"}, "ground_state": {"method": "r²SCAN", "program": "dft", "energy_above_hull_meV_per_atom": 150, "magnetic_order": "none"}, "notes_on_the_results": {"notes": ["By Löwdin's projections, Sn1's valence shell holds 1.55 s and 2.70 p electrons, of which the p orbital along the axis of Vzz holds 0.83 electrons, and the two across it 0.93 each on average; Sn2's valence shell holds 1.60 s and 2.68 p electrons, of which the p orbital along the axis of Vzz holds 0.83 electrons, and the two across it 0.93 each on average. These counts move charge from anions to cations, so they compare only between sites with like neighbours, and to about 0.03 electron. In our tests an imbalance of under 0.2 electron followed the gradient poorly. In a few test crystals an s electron was worth about +3.6 mm/s of shift, and a p electron −0.4."]}, "run_times": {"this_property": ["r²SCAN single point with electric field gradients, 2 runs (4 atoms): 23 s (5,324 k-points) and 38 s (12,544 k-points) on 16 vCPUs (Intel Xeon).", "r²SCAN single point (4 atoms, 2,560 k-points): 68 s on 4 vCPUs (Intel Xeon).", "Together these used 21 vCPU-minutes."]}}